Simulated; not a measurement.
{"formula": "C11H18BNO5", "space_group": "P2_1", "property": "orbital make-up of the electronic states", "method": {"name": "r²SCAN+rVV10, with Löwdin's projections of the states", "program": "our DFT code", "known_error": "In our tests on 61 crystals, our DFT code and VASP agreed within 0.05 eV on a centre and 1 point on a share nine times in ten, but another choice of orbitals often changes a share by 10 to 60% of itself, and typically moves a centre by 0.1 eV, or by 0.3 for an early metal's d and 0.7 for a metal's p."}, "notes": ["Our DFT code projects the states on free atoms' orbitals, made orthogonal by Löwdin's method, and our own script averages over energy, so counts and shares are approximate.", "A shell's centre is the mean energy of the middle 80% of its filled states, over all its element's atoms, and its marks are the means around their 10% and 90% points. Its count includes its share of the bonds, so a formally empty shell has one too.", "What a shell has below the lowest energy that is counted, as in the 2s bands of N, O and F, is left out, so its count can be short.", "Energies are from the valence-band top, and states are counted down to −12 eV. A shell may have gaps between its marks, so its centre is a mean and needn't be a level. Weight in a distant band can pull a mark far out, and the centre too.", "The shares of the highest filled and the lowest empty state are means over any states that are degenerate with them. Those within 0.3 eV can differ, since a flatter band nearby can outweigh that state.", "The rest of the states lies in shells that aren't named, such as most elements' outer s, or in no orbital, as between the atoms.", "The remaining notes are on the crystal's structure and ground state.", "In a crystal of molecules, the gap in r²SCAN+rVV10 was typically 35 to 45% narrower than by G₀W₀ in our tests."], "values": {"filled_shells": {"C 2p": {"electrons_per_atom": 2.8, "centre_eV": -4.25, "lower_mark_eV": -8.8, "upper_mark_eV": -0.7}, "H 1s": {"electrons_per_atom": 0.6, "centre_eV": -5.55, "lower_mark_eV": -9.5, "upper_mark_eV": -2.3}, "B 2p": {"electrons_per_atom": 1.3, "centre_eV": -4.27, "lower_mark_eV": -7.9, "upper_mark_eV": -1.7}, "O 2p": {"electrons_per_atom": 4.9, "centre_eV": -3.49, "lower_mark_eV": -7.7, "upper_mark_eV": -1.1}, "N 2p": {"electrons_per_atom": 3.6, "centre_eV": -7.12, "lower_mark_eV": -9.7, "upper_mark_eV": -3.7}}, "shares_within_0.3_eV_of_the_valence_band_top_percent": {"C 2p": 96, "O 2p": 3, "the rest": 1}, "shares_within_0.3_eV_of_the_conduction_band_bottom_percent": {"C 2p": 75, "B 2p": 12, "O 2p": 6, "H 1s": 1, "the rest": 7}, "shares_of_the_highest_filled_state_percent": {"C 2p": 98, "O 2p": 1}, "shares_of_the_lowest_empty_state_percent": {"C 2p": 77, "B 2p": 10, "O 2p": 5, "H 1s": 1, "the rest": 7}}, "structure": {"cell": {"a": 7.394, "b": 5.794, "c": 14.564, "beta": 103.79}, "sites": [["C", "2a", 0.0076, 0, 0.3676], ["C", "2a", -0.0073, 0.4495, 0.7366], ["C", "2a", 0.0719, 0.1755, 0.2273], ["C", "2a", 0.0864, 0.7976, 0.4308], ["C", "2a", 0.1802, 0.4385, 0.0091], ["C", "2a", 0.215, 0.2636, 0.3127], ["C", "2a", 0.2376, 0.2226, 0.985], ["C", "2a", 0.2763, 0.5465, 0.0916], ["C", "2a", 0.3908, 0.1153, 0.0435], ["C", "2a", 0.4331, 0.4437, 0.1507], ["C", "2a", 0.4875, 0.2262, 0.1251], ["H", "2a", 0.0441, 0.797, 0.7925], ["H", "2a", 0.0527, 0.3516, 0.4065], ["H", "2a", 0.1077, 0.8131, 0.2597], ["H", "2a", 0.0602, 0.5223, 0.9642], ["H", "2a", 0.1341, 0.1505, 0.1674], ["H", "2a", 0.1313, 0.5423, 0.6242], ["H", "2a", 0.13, 0.3938, 0.7761], ["H", "2a", 0.1626, 0.1367, 0.9209], ["H", "2a", 0.2277, 0.1853, 0.4555], ["H", "2a", 0.2441, 0.4479, 0.3129], ["H", "2a", 0.2221, 0.0456, 0.6542], ["H", "2a", 0.2311, 0.7148, 0.1103], ["H", "2a", 0.3453, 0.1675, 0.3232], ["H", "2a", 0.3487, 0.5481, 0.5247], ["H", "2a", 0.4353, -0.0528, 0.0251], ["H", "2a", 0.3929, 0.6422, 0.8295], ["H", "2a", 0.4616, 0.3169, 0.6648], ["H", "2a", 0.4732, 0.8911, 0.4657], ["B", "2a", 0.4559, 0.0635, 0.7567], ["O", "2a", 0.0211, 0.1281, 0.5713], ["O", "2a", 0.2524, 0.8064, 0.4778], ["O", "2a", 0.2952, 0.96, 0.7085], ["O", "2a", 0.4019, 0.3954, 0.5459], ["O", "2a", 0.4738, 0.7617, 0.2721], ["N", "2a", 0.1283, 0.2092, 0.3934]], "relaxed_in": "r²SCAN+rVV10", "starting_structure": "a measured one from the Crystallography Open Database"}, "ground_state": {"method": "r²SCAN+rVV10", "program": "our DFT code", "energy_above_hull_meV_per_atom": 129, "magnetic_order": "none"}, "notes_on_the_results": {"notes": ["The remaining notes are on the crystal's structure and ground state.", "Its volume ends 7% smaller than in the measured structure from which it began. The calculation leaves out thermal and zero-point expansion."]}, "run_times": {"this_property": ["Our DFT code, r²SCAN+rVV10 single point with density of states (72 atoms, 60 k-points, 320-point k-mesh for the density of states): 3.3 min on 16 vCPUs (AMD EPYC)."]}}